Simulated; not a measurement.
{"formula": "V7Ga", "space_group": "I4/mmm", "property": "plasma frequency and Fermi velocity", "method": {"name": "r²SCAN", "program": "The DFT code and BoltzTraP2 26.3.1", "known_error": "In our tests on 28 metals, its plasma frequencies missed the measured ones by 13% in the median and were mostly too high, most of all in the magnets Fe and FeSn, at 1.7 and 2.6 times the measured."}, "notes": ["BoltzTraP2 interpolated the bands from 322 irreducible k-points. The sums over the Fermi surface are at 300 K, without spin–orbit coupling. The plasma frequency is Drude's, unscreened. All electrons are taken to have one mean free path λ, which isn't calculated. Correlations that make electrons heavier are left out.", "These are the figures of the magnetic order that is given, and can change much with that order.", "The remaining notes are on the crystal's structure and ground state.", "r²SCAN can give a metal moments that are too large, or that the real one lacks, and can choose the wrong order."], "values": {"plasma_frequency_eV": 2.94, "rms_fermi_velocity_1e5_m_per_s": 2.5, "resistivity_times_mean_free_path_1e-16_ohm_m2": 15.4, "lowest_plasma_frequency_eV": 2.28, "highest_plasma_frequency_eV": 3.22, "resistivity_times_mean_free_path_along_best_axis_1e-16_ohm_m2": 13.3, "resistivity_times_mean_free_path_along_worst_axis_1e-16_ohm_m2": 23.0}, "structure": {"cell": {"a": 4.246, "c": 12.129}, "sites": [["V", "2a", 0, 0, 0], ["V", "4e", 0, 0, 0.2471], ["V", "8g", 0, 0.5, 0.1309], ["Ga", "2b", 0, 0, 0.5]], "relaxed_in": "r²SCAN", "starting_structure": "a calculated one from the Alexandria database"}, "ground_state": {"method": "r²SCAN", "program": "dft", "energy_above_hull_meV_per_atom": 40, "magnetic_order": "antiferromagnetic"}, "notes_on_the_results": {"notes": ["The plasma frequency is 3.22 eV in the ab plane and 2.28 along c, with a root mean square of 2.94. On their own k-mesh, these sums have 0.72 states per eV and atom at the Fermi level.", "The resistivity times λ is 13.3 × 10⁻¹⁶ Ω m² in the ab plane and 23.0 along c, with a harmonic mean of 15.4.", "The remaining notes are on the crystal's structure and ground state.", "The crystal lies 40 meV per atom above another structure of this formula, one from our own calculations in space group F4_132."]}, "run_times": {"this_property": ["r²SCAN single point with band energies, 3 runs (8 atoms, 784 k-points, spin-polarised): from 21 s (bands at 147 k-points) to 24 s (bands at 322 k-points) on 16 vCPUs (AMD EPYC), summing to 66 s.", "BoltzTraP2, band interpolation and Boltzmann transport, 2 runs (8 atoms, 14 bands): 6 s (147 irreducible k-points) and 6 s (322 irreducible k-points) on 4 vCPUs (AMD EPYC).", "Together these used 18 vCPU-minutes."]}}